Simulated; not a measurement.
{"formula": "CaTiPt", "space_group": "P4/nmm", "property": "optical response and colour of a metal", "method": {"name": "r²SCAN", "program": "dft", "known_error": "In our tests on 21 metals, its reflectance near 633 nm missed the measured one by 4 percentage points in the median, but by 19 to 28 in copper, TiN and AuAl₂, and in an earlier test by 38 in VN."}, "notes": ["The spectrum is that of independent particles, without local fields or spin–orbit coupling. The free electrons' damping isn't calculated, but taken as 0.1 eV. The transitions between bands are smeared by 0.1 eV, and their lifetimes, which would smooth peaks and dips, are left out.", "A reflectance is a flat surface's at normal incidence, and the colour is that of its mirror reflection in daylight. They and ε are means over polarisations. The film is free-standing and has that mean ε, and the sunlight is AM1.5G. The sphere is far smaller than the wavelength, and a value for a range is a mean over photon energy.", "The lowest plasmon is taken as the first energy at which ε₁ rises through zero with an ε₂ under 2, or under 5 if that zero is sharp. The strongest peak of energy loss can lie far higher. Over 8 eV ε₁ often grazes zero, so the plasmon can be many eV wide, and another zero could have counted. Its energy hasn't been tested against measurement."], "values": {"unscreened_plasma_energy_of_free_electrons_eV": 3.41, "least_unscreened_plasma_energy_over_polarisations_eV": 1.96, "polarisation_of_plasmon_and_onset": "across c", "lowest_plasmon_eV": 11.84, "interband_onset_eV": null, "reflectance_percent": {"450 nm": 34, "550 nm": 41, "633 nm": 51, "650 nm": 51}, "permittivity_at_633_nm": {"ε1": -0.79, "ε2": 16}, "interband_ε2": {"0.5 eV": 35, "0.75 eV": 19, "1 eV": 12, "1.25 eV": 8.9, "1.5 eV": 16, "2 eV": 15, "3 eV": 8.9, "5 eV": 9.4}, "plasmonic_quality_−ε1/ε2_at_633_nm": 0.05, "colour_CIELAB": {"L*": 71, "a*": 6, "b*": 10, "C*": 12}, "sunlight_absorbed_by_an_opaque_piece_percent": 53, "daylight_through_a_10_nm_film_percent": 39, "width_of_hyperbolic_range_eV": 0.0, "absorption_of_a_small_sphere_in_water_um2_per_um3": {"400 to 700 nm": 20, "700 to 1350 nm": 7.2}, "mean_interband_ε2_from_800_to_2500_nm": 16}, "structure": {"origin_choice": 2, "cell": {"a": 4.426, "c": 6.943}, "sites": [["Ca", "2c", 0.25, 0.25, 0.361], ["Ti", "2a", 0.75, 0.25, 0], ["Pt", "2c", 0.25, 0.25, 0.8183]], "relaxed_in": "r²SCAN", "starting_structure": "a calculated one from the Alexandria database"}, "ground_state": {"method": "r²SCAN", "program": "dft", "energy_above_hull_meV_per_atom": 27, "magnetic_order": "none"}, "notes_on_the_results": {"notes": ["The free electrons' plasma energy is 3.41 eV (3.9 across c and 2.0 along c). The plasmon is given for light polarised across c, where the crystal conducts best. That polarisation's ε₁ first rises through zero at 1.19 eV, but with an ε₂ of 10 that is too damped to count as a plasmon. The lowest zero that is sharp, or has little loss, is the plasmon at 11.84 eV.", "Up to 8 eV, the mean ε₂ of the transitions between bands has local peaks of 18 at 1.7 eV and 13 at 4.6 eV. For light polarised across c, the ε₂ of the transitions between bands is already over 1 at 0.3 eV, the lowest energy that is looked at, so no onset is given. A clear window, in which it stays under 1 just above the plasmon, is looked for only where the plasmon lies under 5 eV.", "At 633 nm, by axis, ε is −1.6 + 13i across c and 0.74 + 22i along c. Depending on the polarisation, it reflects 49% across c and 54% along c, a contrast of 6 points by the unrounded values.", "Between 0.5 and 5 eV, a small sphere of it in water absorbs with its most prominent peak at 3.88 eV, where its cross-section for each volume is 31 μm² per μm³ and ε is 2.5 + 6.8i for the polarisation that absorbs most. By 5 eV that cross-section has risen further, to 49. The sphere's plasmon needs ε₁ near −3.5 and a small ε₂.", "From 5.22 eV to 5.67 eV, ε₁ is negative for one polarisation and positive for another, and that is the widest of several such stretches. But to count as hyperbolic it has to be larger in size than ε₂ in both, and no such range is 0.05 eV wide. Within that stretch it comes nearest at 5.52 eV, where ε is −2.0 + 8.2i across c and 1.9 + 8.0i along c."]}, "run_times": {"this_property": ["r²SCAN single point with independent-particle optics (6 atoms, 490 k-points, 245-point k-mesh for the optics, 110 bands, k·p interpolation between the k-points): 65 s on 4 vCPUs (Intel Xeon)."]}}